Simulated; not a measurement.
{"formula": "PdAu2Zn7", "space_group": "P3m1", "property": "Bader charges", "method": {"name": "r²SCAN, with Bader's analysis of the density", "program": "our DFT code", "known_error": "In our tests on over 100 crystals, our DFT code's and VASP's mean charges of an element differed by 0.01 e in the median, and by about 0.3 e at most, in perchlorates, where our DFT code's match a calculation with all the electrons."}, "notes": ["Sites are numbered by element in the order of the structure's list, and are given only where an element's atoms differ by 0.05 e or more.", "A Bader charge is not an oxidation state: in a salt it's usually smaller, and in an alloy it also counts how the atoms share the space.", "Our own script averages the atoms' charges, and gives any maximum of the density on a bond between two like atoms of a non-metal or metalloid to those atoms.", "Electrons between the atoms, as in an electride, count as an atom's unless the density has a maximum there.", "The values leave out spin–orbit coupling."], "structure": {"cell": {"a": 4.262, "c": 10.214}, "sites": [["Pd", "1a", 0, 0, 0], ["Au", "1b", "1/3", "2/3", 0.3557], ["Au", "1c", "2/3", "1/3", 0.7126], ["Zn", "1a", 0, 0, 0.2488], ["Zn", "1a", 0, 0, 0.5315], ["Zn", "1b", "1/3", "2/3", 0.1071], ["Zn", "1b", "1/3", "2/3", 0.6149], ["Zn", "1b", "1/3", "2/3", 0.8579], ["Zn", "1c", "2/3", "1/3", 0.4417], ["Zn", "1c", "2/3", "1/3", 0.9715]], "relaxed_in": "r²SCAN", "starting_structure": "a calculated one from the Alexandria database"}, "values": {"mean_charges_e": {"Pd": -0.72, "Au": -0.86, "Zn": 0.35}, "charges_of_unlike_sites_e": {"Au1": -1.0, "Au2": -0.72, "Zn1": 0.48, "Zn2": 0.25, "Zn3": 0.35, "Zn4": 0.3, "Zn5": 0.36, "Zn6": 0.39, "Zn7": 0.32}, "mean_basin_volumes_Å3": {"Pd": 19.6, "Au": 23.3, "Zn": 13.5}}, "ground_state": {"method": "r²SCAN", "program": "our DFT code", "energy_above_hull_meV_per_atom": 106, "magnetic_order": "none"}, "run_times": {"this_property": ["Our DFT code, r²SCAN single point with Bader charges (10 atoms, 576 k-points): 45 s on 4 vCPUs (Intel Xeon)."]}}